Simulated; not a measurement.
{"material": "TiPt₃ on CdSe(10-10)", "family": "metallic compounds on III–V and II–VI semiconductors", "design": {"semiconductor": "CdSe", "face": "(10-10)", "contact": "TiPt3"}, "name": "TiPt₃ on CdSe(10-10)", "semiconductor": "CdSe", "semiconductor_face": "(10-10)", "contact": "TiPt3", "contact_structure": "relaxed from COD 1539263", "contact_space_group": "Pm-3m", "spin": "none, so any magnetic order is left out", "terminating_element": null, "segregated_element": null, "method": "Periodic cells of alternating semiconductor and contact, each with two interfaces and its own orientation of the contact, which takes the strain. The learned potential PET-MAD chose each cell's endings and arrangement. Our DFT code then relaxed all but the semiconductor's middle in r²SCAN (PAW, 480 eV). A barrier joins r²SCAN's Fermi level to the bulk's HSE06 band edges through the electrostatic potential in that middle, with spin–orbit coupling in the valence edge. It and the interface energy are means of the cell's two interfaces. The interface energy is against the bulk semiconductor and the strained contact, whose strain energy is the learned potential's, at the chemical potentials given, which are in the middle of any range that is left free, and against the pure element for any added atoms. That with no reservoir has each cell at the potentials that favour it least, of those that the two crystals allow. A relaxation has settled once its forces are under 0.12 eV/Å and the next step promises under 0.03 eV, or once they are under 0.35 eV/Å and two steps have gained under 0.03 eV.", "check_against_measurements": {"summary": "This method failed its comparison with measurements on such contacts. Against 47 published barriers of cleanly laid contacts on III–V crystals, nearly all pure metals and two on an antimony-covered face, it was 0.30 eV off (root mean square), and 0.19 eV too low on average. The difference between two contacts on one crystal was 0.22 eV off, which is worse than the 0.17 eV of predicting none, though the difference between two semiconductors under one metal did beat that. These compounds, the ordered alloys and interface energies are unchecked. So these values are this method's, and aren't known to be a real contact's.", "properties": {}}, "notes": ["with one cell, the barrier is that of the arrangement found, and another search could give a different one", "every interface is clean and at 0 K; the search lets the outer 3 to 4 Å of each crystal mix, which for a reactive metal can take up most or all of the contact, as that may be only 11 Å thick", "the search is short and can miss the lowest arrangement, and the barriers have no image lowering or band bending", "the k-mesh is shifted to leave out the zone's centre, so states at a band's very edge aren't sampled; a negative barrier means that the Fermi level lies in the band, and its size is rough", "VASP supplied the band edges' small steps from the k-mesh to the true extrema, and the spin–orbit shift", "the comparison with measurements above has no II–VI crystal; in a separate one, electron barriers on ZnS, ZnTe and CdTe were nearly 0.4 eV too low"], "caution": "Some of these results are doubtful; see the notes after them.", "electron_barrier_eV": 0.17, "hole_barrier_eV": 1.25, "hse06_band_gap_eV": 1.41, "interface_energy_J_per_m2": 1.01, "interface_energy_with_no_reservoir_J_per_m2": 1.63, "values_are": "means over the cells", "cells_without_a_result": 0, "barrier_standard_error_eV": 0.28, "barrier_standard_error_is": "from the difference between a cell's two interfaces", "chemical_potentials_against_the_elements_eV": {"Cd": -0.76, "Se": -0.76, "Ti": -1.84, "Pt": -0.61}, "cells": [{"contact_face": "(100)", "contact_strains_percent": [6.6, -6.0], "area_angstrom2": 61.6, "formula": "Cd25Pt47Se28Ti17", "electron_barrier_eV": 0.17, "hole_barrier_eV": 1.25, "interface_energy_J_per_m2": 1.01, "rough_electron_barriers_at_the_semiconductors_upper_and_lower_faces_from_the_field_in_its_middle_eV": [-0.12, 0.45], "depth_of_the_deepest_atom_whose_bonding_differs_from_the_bulks_angstrom": 3.6, "k_mesh": [4, 4, 1], "largest_force_eV_per_angstrom": 0.082, "relaxation_settled": true, "thickest_mixed_layer_angstrom": 0.0, "contact_atoms": 64, "contact_atoms_over_3.6_angstrom_from_the_semiconductors": 48, "structure_from_the_learned_potential": {"lattice_angstrom": [[4.346, 7.089, 0.0], [-4.346, 7.089, 0.0], [0.223, -3.253, 40.893]], "species": ["Pt", "Pt", "Pt", "Pt", "Ti", "Ti", "Ti", "Ti", "Pt", "Pt", "Pt", "Pt", "Pt", "Pt", "Pt", "Pt", "Ti", "Cd", "Cd", "Cd", "Se", "Se", "Se", "Se", "Cd", "Se", "Cd", "Se", "Cd", "Cd", "Se", "Cd", "Se", "Cd", "Se", "Cd", "Se", "Cd", "Se", "Cd", "Se", "Cd", "Se", "Cd", "Se", "Cd", "Se", "Cd", "Se", "Cd", "Se", "Cd", "Se", "Cd", "Se", "Cd", "Se", "Cd", "Se", "Cd", "Se", "Cd", "Se", "Se", "Cd", "Cd", "Se", "Se", "Se", "Se", "Ti", "Pt", "Pt", "Ti", "Pt", "Ti", "Ti", "Pt", "Pt", "Pt", "Pt", "Pt", "Pt", "Pt", "Pt", "Pt", "Pt", "Pt", "Pt", "Ti", "Ti", "Ti", "Ti", "Pt", "Pt", "Pt", "Pt", "Pt", "Pt", "Pt", "Pt", "Pt", "Pt", "Pt", "Pt", "Ti", "Ti", "Ti", "Ti", "Pt", "Pt", "Pt", "Pt", "Pt", "Pt", "Pt", "Pt"], "cartesian_positions_angstrom": [[0.175, 1.782, -16.441], [-0.954, 7.079, -16.436], [2.434, 5.242, -16.36], [1.134, 10.657, -16.371], [1.793, 7.997, -16.299], [-0.352, 4.399, -16.232], [-3.589, 6.212, -16.22], [-1.569, 9.747, -16.155], [-1.484, 2.62, -14.504], [0.759, 6.236, -14.505], [0.126, 8.839, -14.499], [-1.978, 5.28, -14.482], [3.409, 7.077, -14.472], [-2.578, 7.953, -14.45], [1.212, 3.553, -14.27], [-0.38, 11.52, -14.151], [2.181, 5.676, -12.474], [-0.816, 7.03, -12.41], [0.06, 1.41, -12.284], [1.403, 9.882, -12.246], [0.302, 4.305, -11.685], [-0.015, 11.954, -11.565], [2.059, 7.681, -10.847], [-2.312, 7.979, -10.521], [-1.879, 10.51, -10.184], [-2.177, 4.261, -8.403], [2.153, 7.108, -8.135], [2.2, 4.465, -7.855], [-2.219, 6.838, -8.028], [-0.147, 3.566, -6.912], [-0.012, 0.88, -6.907], [0.178, 10.629, -6.881], [-0.045, 7.948, -6.923], [0.0, 14.177, -4.391], [0.0, 11.513, -4.391], [0.0, 7.088, -4.391], [0.0, 4.424, -4.391], [-2.173, 10.633, -3.136], [-2.173, 7.968, -3.136], [2.173, 10.633, -3.136], [2.173, 7.968, -3.136], [-2.173, 7.088, -0.627], [-2.173, 4.424, -0.627], [2.173, 7.088, -0.627], [2.173, 4.424, -0.627], [0.0, 10.633, 0.627], [0.0, 7.968, 0.627], [0.0, 3.544, 0.627], [0.0, 0.879, 0.627], [0.0, 7.088, 3.136], [0.0, 4.424, 3.136], [0.0, 14.177, 3.136], [0.0, 11.513, 3.136], [2.173, 10.633, 4.391], [2.173, 7.968, 4.391], [-2.173, 10.633, 4.391], [-2.173, 7.968, 4.391], [1.916, 7.075, 6.846], [2.183, 4.391, 6.96], [-1.922, 7.085, 6.845], [-2.213, 4.395, 6.972], [-0.018, 10.429, 8.154], [-0.002, 0.643, 7.822], [0.001, 7.864, 8.398], [-0.013, 3.238, 7.72], [0.253, 14.106, 10.235], [-0.287, 11.352, 10.922], [0.473, 5.663, 11.109], [2.664, 9.239, 11.096], [-2.296, 8.953, 11.29], [1.993, 4.147, 12.549], [0.814, 12.925, 12.571], [1.514, 7.441, 12.621], [-1.204, 7.026, 12.601], [-0.828, 4.13, 12.627], [0.895, 10.06, 12.821], [-0.001, 1.326, 12.847], [-0.174, 8.31, 14.564], [-0.822, 10.952, 14.62], [0.908, 2.947, 14.578], [0.434, 5.637, 14.634], [3.221, 6.53, 14.599], [2.576, 9.126, 14.704], [1.888, 11.704, 14.727], [-2.786, 7.322, 14.719], [-0.693, 3.863, 16.622], [1.466, 7.353, 16.589], [-1.808, 9.137, 16.6], [0.35, 12.662, 16.685], [-1.192, 6.486, 16.674], [0.918, 10.066, 16.645], [2.01, 4.758, 16.66], [-0.162, 1.121, 16.637], [-2.343, 4.698, 18.624], [-0.176, 8.235, 18.567], [0.911, 2.917, 18.574], [3.08, 6.481, 18.599], [0.385, 5.581, 18.625], [2.545, 9.137, 18.578], [-0.726, 10.894, 18.613], [-2.882, 7.358, 18.615], [-0.682, 3.808, 20.571], [1.47, 7.376, 20.553], [-1.803, 9.143, 20.552], [0.35, 12.694, 20.568], [-1.244, 6.491, 20.608], [0.923, 10.025, 20.623], [2.004, 4.711, 20.655], [-0.159, 1.174, 20.61], [-2.355, 4.696, 22.483], [-0.161, 8.259, 22.483], [0.959, 2.936, 22.567], [3.055, 6.472, 22.549], [0.35, 5.597, 22.545], [2.567, 9.131, 22.537], [-0.701, 10.906, 22.552], [-2.875, 7.368, 22.522]]}, "structure_relaxed_in_r2scan": {"lattice_angstrom": [[4.346, 7.089, 0.0], [-4.346, 7.089, 0.0], [0.302, -3.322, 40.867]], "species": ["Pt", "Pt", "Pt", "Pt", "Ti", "Ti", "Ti", "Ti", "Pt", "Pt", "Pt", "Pt", "Pt", "Pt", "Pt", "Pt", "Ti", "Cd", "Cd", "Cd", "Se", "Se", "Se", "Se", "Cd", "Se", "Cd", "Se", "Cd", "Cd", "Se", "Cd", "Se", "Cd", "Se", "Cd", "Se", "Cd", "Se", "Cd", "Se", "Cd", "Se", "Cd", "Se", "Cd", "Se", "Cd", "Se", "Cd", "Se", "Cd", "Se", "Cd", "Se", "Cd", "Se", "Cd", "Se", "Cd", "Se", "Cd", "Se", "Se", "Cd", "Cd", "Se", "Se", "Se", "Se", "Ti", "Pt", "Pt", "Ti", "Pt", "Ti", "Ti", "Pt", "Pt", "Pt", "Pt", "Pt", "Pt", "Pt", "Pt", "Pt", "Pt", "Pt", "Pt", "Ti", "Ti", "Ti", "Ti", "Pt", "Pt", "Pt", "Pt", "Pt", "Pt", "Pt", "Pt", "Pt", "Pt", "Pt", "Pt", "Ti", "Ti", "Ti", "Ti", "Pt", "Pt", "Pt", "Pt", "Pt", "Pt", "Pt", "Pt"], "cartesian_positions_angstrom": [[0.114, 1.883, -16.482], [-0.993, 7.215, -16.47], [2.339, 5.371, -16.418], [1.123, 10.724, -16.429], [1.732, 8.1, -16.299], [-0.403, 4.515, -16.237], [-3.668, 6.295, -16.25], [-1.594, 9.862, -16.219], [-1.534, 2.726, -14.523], [0.706, 6.347, -14.528], [0.083, 8.952, -14.532], [-2.06, 5.39, -14.528], [3.353, 7.184, -14.499], [-2.649, 8.049, -14.523], [1.155, 3.656, -14.329], [-0.428, 11.617, -14.285], [2.26, 5.755, -12.543], [-0.929, 7.16, -12.504], [0.106, 1.396, -12.309], [1.358, 9.522, -12.213], [0.285, 4.364, -11.883], [0.018, 11.77, -11.735], [2.261, 7.551, -10.717], [-2.302, 7.968, -10.473], [-1.926, 10.535, -10.293], [-2.159, 4.226, -8.398], [2.206, 7.026, -8.034], [2.203, 4.392, -7.898], [-2.173, 6.796, -8.011], [-0.133, 3.536, -6.903], [0.044, 0.86, -6.888], [0.178, 10.609, -6.884], [-0.009, 7.928, -6.916], [0.0, 14.177, -4.391], [0.0, 11.513, -4.391], [0.0, 7.088, -4.391], [0.0, 4.424, -4.391], [-2.173, 10.633, -3.136], [-2.173, 7.968, -3.136], [2.173, 10.633, -3.136], [2.173, 7.968, -3.136], [-2.173, 7.088, -0.627], [-2.173, 4.424, -0.627], [2.173, 7.088, -0.627], [2.173, 4.424, -0.627], [0.0, 10.633, 0.627], [0.0, 7.968, 0.627], [0.0, 3.544, 0.627], [0.0, 0.879, 0.627], [0.0, 7.088, 3.136], [0.0, 4.424, 3.136], [0.0, 14.177, 3.136], [0.0, 11.513, 3.136], [2.173, 10.633, 4.391], [2.173, 7.968, 4.391], [-2.173, 10.633, 4.391], [-2.173, 7.968, 4.391], [1.882, 6.975, 6.823], [1.954, 4.277, 7.0], [-2.059, 7.045, 6.898], [-2.236, 4.356, 6.935], [-0.107, 10.405, 7.931], [-0.132, 0.507, 7.973], [-0.048, 7.852, 8.332], [-0.204, 3.148, 8.129], [-0.754, 14.027, 10.42], [-0.113, 11.253, 10.791], [0.802, 5.708, 11.141], [3.087, 9.812, 10.793], [-2.276, 8.671, 11.178], [2.224, 3.811, 12.377], [0.429, 12.939, 12.659], [1.662, 7.457, 12.684], [-1.208, 6.874, 12.71], [-0.54, 4.21, 12.666], [1.258, 10.142, 12.617], [0.039, 1.409, 12.699], [-0.138, 8.375, 14.501], [-0.705, 11.035, 14.494], [0.995, 3.005, 14.589], [0.411, 5.691, 14.735], [3.189, 6.591, 14.763], [2.632, 9.2, 14.625], [1.996, 11.833, 14.601], [-2.805, 7.418, 14.656], [-0.71, 3.838, 16.592], [1.477, 7.471, 16.6], [-1.72, 9.216, 16.552], [0.449, 12.686, 16.641], [-1.156, 6.547, 16.602], [0.959, 10.123, 16.553], [2.1, 4.81, 16.579], [-0.14, 1.199, 16.612], [-2.263, 4.794, 18.591], [-0.153, 8.297, 18.566], [0.973, 3.0, 18.536], [3.136, 6.548, 18.548], [0.436, 5.644, 18.553], [2.57, 9.208, 18.556], [-0.659, 10.961, 18.563], [-2.856, 7.442, 18.554], [-0.653, 3.853, 20.523], [1.511, 7.426, 20.507], [-1.767, 9.201, 20.516], [0.393, 12.741, 20.51], [-1.215, 6.539, 20.548], [0.962, 10.07, 20.591], [2.04, 4.757, 20.579], [-0.131, 1.225, 20.565], [-2.314, 4.756, 22.432], [-0.116, 8.317, 22.445], [0.983, 2.993, 22.5], [3.113, 6.538, 22.472], [0.395, 5.652, 22.454], [2.605, 9.187, 22.512], [-0.68, 10.966, 22.484], [-2.835, 7.426, 22.464]]}}], "notes_on_the_results": {"notes": ["in cell 1 the two interfaces together are rich in the semiconductor's anions, as the search could choose among a face's endings and add atoms; a real contact with fewer to draw on could have another barrier", "at electron barriers under 0.16 eV the Fermi level is inside r²SCAN's own conduction band, whose electrons may hold the barrier up", "the search could add or remove atoms at the chemical potentials given, as if from a reservoir, and the interface energy includes what that gained; had the two crystals been their only source, with pure elements left over, the same cells would give 1.63 J/m², or less if those elements reacted in turn", "the calculated gap is 0.2 to 0.4 eV narrower than the measured one"]}, "run_times": ["structure search with the learned potential PET-MAD (117 atoms): 627 s on 16 vCPUs (AMD EPYC).", "r²SCAN relaxation in our DFT code (117 atoms): 537 s on 16 vCPUs (Intel Xeon).", "r²SCAN single point in our DFT code (117 atoms): 1,076 s on 16 vCPUs (AMD EPYC)."]}